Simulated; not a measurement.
{"series": "The resistance of grain boundaries in Co (hcp): symmetric tilt about [1-210]", "what_changes": "the tilt angle, which is 0° on (0001). A member keeps its usual name, which may be another description of the same boundary.", "about": "These values are gathered from the members' own records, and the series may have further members that aren't given here. A pair of members is compared in the methods that have both. The methods disagree on it if two put it in opposite orders, each by more than any stated margin, and it's otherwise too close to tell if one is within that margin. Signs are counted likewise. A percentage is null where the mean size is within the margin. Agreement between methods doesn't show that they're right.", "quantities": [{"quantity": "the specific resistance at 300 K, in fΩ m²", "methods_and_checks": ["The resistance leaves out the perfect crystals' ballistic one. In a magnet each spin's resistance is found alone, and the two are combined in parallel. This method missed its lab check. As a share of what measured polycrystals show for each boundary crossed, which is itself uncertain by up to twofold, the median resistance of clean coincidence boundaries was about 90% in Al, 20% in Cu and 20% in Ni. Against less certain measurements it was about 50% in Au and 80% in Mo. Aluminium's coherent twin resisted 9 times as much as in its one measurement, in each of two programs. Earlier studies by this method missed too, as real boundaries in bulk metals resisted more than the calculated ones."], "members": [{"member": "(10-17)[1-210] symmetric tilt boundary, at 30°"}, {"member": "(10-16)[1-210] symmetric tilt boundary, at 35°"}, {"member": "(10-15)[1-210] symmetric tilt boundary, at 41°"}, {"member": "(10-14)[1-210] symmetric tilt boundary, at 50°"}, {"member": "(20-27)[1-210] symmetric tilt boundary, at 56°"}, {"member": "(10-13)[1-210] symmetric tilt boundary, at 64°"}, {"member": "(20-25)[1-210] symmetric tilt boundary, at 74°"}, {"member": "(10-12)[1-210] symmetric tilt boundary, at 86°"}, {"member": "(30-35)[1-210] symmetric tilt boundary, at 97°"}, {"member": "(20-23)[1-210] symmetric tilt boundary, at 103°"}, {"member": "(30-34)[1-210] symmetric tilt boundary, at 109°"}, {"member": "(10-11)[1-210] symmetric tilt boundary, at 124°"}, {"member": "(40-43)[1-210] symmetric tilt boundary, at 136°"}, {"member": "(30-32)[1-210] symmetric tilt boundary, at 141°"}, {"member": "(20-21)[1-210] symmetric tilt boundary, at 150°"}, {"member": "(30-31)[1-210] symmetric tilt boundary, at 160°"}, {"member": "(40-41)[1-210] symmetric tilt boundary, at 165°"}]}]}